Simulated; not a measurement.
{"formula": "CuMg31O32", "space_group": "P4/mmm", "property": "magnetic ground state among collinear orders", "method": {"name": "r²SCAN+U (U = 3 eV on Cu)", "program": "dft", "known_error": "It can choose the wrong order, or give one to a crystal that really has none, and on three antiferromagnets of divalent Cu in our tests, r²SCAN with a U made the strongest coupling 1.3 to 1.9 times the measured one. Its competing phases and elements may have used any of our builds. Put on one zero, their energies agreed within 0.13 meV per atom in nine of ten, but about one magnetic run in fifty ended in another state."}, "notes": ["The moments are spins alone, and a site's is that within a sphere whose radius is about 0.4 of its atom's shortest bond.", "A label such as O1 counts that element's sites, in the structure's order.", "In our tests on ten oxides and oxychlorides of divalent Cu, the gap in r²SCAN with a U missed measured ones by 0.4 eV on average, and was from 1.0 too narrow to 0.4 too wide.", "With a U, an order of the d orbitals can distort a crystal far more than it really does."], "caution": "Some of these results are doubtful; see the notes after them.", "values": {"magnetic_order": "ferromagnetic", "kind_of_order_is_decided_in_this_method": false, "net_moment_μB_per_formula_unit": 1.0, "magnetisation_T": 0.02, "site_moments_μB": {"Cu": 0.72, "O1": 0.08}}, "structure": {"cell": {"a": 8.427, "c": 8.378}, "sites": [["Cu", "1a", 0, 0, 0], ["Mg", "1b", 0, 0, 0.5], ["Mg", "1c", 0.5, 0.5, 0], ["Mg", "1d", 0.5, 0.5, 0.5], ["Mg", "2e", 0, 0.5, 0.5], ["Mg", "2f", 0, 0.5, 0], ["Mg", "4j", 0.2496, 0.2496, 0], ["Mg", "4k", 0.2498, 0.2498, 0.5], ["Mg", "8s", 0.2508, 0, 0.2482], ["Mg", "8t", 0.2501, 0.5, 0.2498], ["O", "2g", 0, 0, 0.2428], ["O", "2h", 0.5, 0.5, 0.2505], ["O", "4i", 0, 0.5, 0.2513], ["O", "4l", 0.2569, 0, 0], ["O", "4m", 0.2479, 0, 0.5], ["O", "4n", 0.2507, 0.5, 0], ["O", "4o", 0.2498, 0.5, 0.5], ["O", "8r", 0.2496, 0.2496, 0.25]], "relaxed_in": "r²SCAN+U (U = 3 eV on Cu)", "starting_structure": "a guess, made by putting other elements into another crystal's structure, and relaxing or resizing it with learned potentials"}, "ground_state": {"method": "r²SCAN+U", "program": "dft", "energy_above_hull_meV_per_atom": 7}, "notes_on_the_results": {"notes": ["The crystal's relaxation began in space group Pm-3m with 64 atoms in the primitive cell, and didn't keep that symmetry.", "The magnetic order is undecided, since the lowest states are too close to rank with confidence. One of them has opposed spins and no net moment, and the values are for another. The spins lie 8.4 Å or more apart and hardly couple, so they would be paramagnetic at all but the lowest temperatures.", "This is the lowest state found from seven collinear starts. With the full k-points, and relaxed only where that promised a gain, the best other state, in which the share of Cu–Cu pairs that are opposed is all at 8.38 Å and none at 8.43 Å, lies within 0.1 meV per Cu of it.", "The electrons with a U may settle in several states, and this is the lowest that a search found in this cell. The orbitals with a U have less symmetry than the starting structure, and the atoms were free to follow. A run that starts from free atoms' orbitals, with high parallel spins, ends instead in a metal. That lies 5 meV per atom above the lowest state that a search of the orbitals finds, with both on a starting guess that a learned potential had relaxed and DFT hadn't."]}}